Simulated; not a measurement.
{"formula": "Cu2SiSe3", "space_group": "Cc", "property": "lattice thermal conductivity", "of": {"temperature_K": 300}, "method": {"name": "the phonons' Boltzmann equation with three-phonon, four-phonon and isotope scattering, and wave-like tunnelling between branches, on forces from r²SCAN", "program": "The DFT code, phono3py 4.13 and FourPhonon 1.3, with our own scripts for the force constants", "known_error": "In our test of r²SCAN near 300 K on 44 crystals that are bonded in three dimensions, it lay typically 13% above single crystals' measured values and 50% above polycrystals', and one in ten was off by a factor of 2."}, "notes": ["The crystal is taken as perfectly ordered, and any mixing of its elements on one kind of site, as in a solid solution, would usually lower the conductivity, and greatly if their masses differ widely.", "The conductivity is a mean over directions, for the perfect lattice as it is at 0 K, whether or not that survives to this temperature.", "The force constants were fitted to the forces in 142 randomly displaced supercells, with Born charges found by perturbation theory with r²SCAN.", "The strongest bonds set the cubic forces' share, which says little of a loosely held atom.", "The carriers' medians are weighted by the heat that each mode carries, and that of the free path needn't be the product of the other two. These medians follow whichever modes still carry the heat, so more scattering can raise them.", "Branches are counted from the lowest at each wavevector.", "The phonons' mesh has 810 wavevectors, and a listed mode's share of the heat is that of all its equivalent wavevectors together. The modes nearest Γ also stand for the longer waves that the mesh misses, so their shares, and those of the lowest frequencies, depend on the mesh.", "Tunnelling between branches is in the conductivity, and is left out of the shares of the heat and of the medians.", "The grains' walls are taken to scatter every phonon. The values by axis within one grain have the bulk crystal's tunnelling.", "This cell is nearly made up of copies of a smaller one, whose branches it folds together, so tunnelling's share isn't settled. In our test, on structures that a learned potential relaxed and with its forces, practically pure MgO, Si and AlN in cells of 16 to 64 atoms got 11 to 25% less conductivity than in their own cells, and up to 22% of it counted as tunnelling, against under 1%.", "An element's sites are numbered in the order in which the structure lists them.", "Wavevectors q are in the reciprocal axes of the conventional cell.", "The remaining notes are on the crystal's structure and ground state.", "r²SCAN puts Cu's and Ag's filled d levels too high, so such a compound's gap is typically 0.6 to 1.1 eV too narrow, and can close."], "values": {"conductivity_W_per_m_K": 3.6, "conductivity_by_axis_W_per_m_K": {"a": 3.6, "b": 3.6, "c": 3.8}, "principal_conductivities_W_per_m_K": [3.4, 3.6, 3.9], "isotopically_pure_conductivity_W_per_m_K": 3.7, "conductivity_in_100_nm_grains_W_per_m_K": 1.7, "conductivity_by_axis_within_one_100_nm_grain_W_per_m_K": {"a": 1.6, "b": 1.6, "c": 1.8}, "frequency_below_which_heat_is_carried_in_100_nm_grains_cm-1": {"50%": 37, "90%": 99}, "percent_of_heat_by_the_lowest_three_branches_in_100_nm_grains": 80, "lattice_thermal_diffusivity_mm2_per_s": 2.0, "isochoric_heat_capacity_MJ_per_m3_K": 1.86, "heat_carriers": {"median_free_path_nm": 140, "median_speed_km_per_s": 2.3, "median_lifetime_ps": 54, "percent_of_heat_capacity_that_carries_half_the_heat": 0.28}, "frequency_below_which_heat_is_carried_cm-1": {"50%": 28, "90%": 52}, "percent_of_heat_by_frequency_cm-1": {"0 to 20": 26, "20 to 30": 31, "30 to 40": 20, "40 to 50": 12, "50 to 60": 4, "60 to 70": 2, "70 to 80": 1, "80 to 90": 0, "over 90": 5}, "percent_of_heat_by_branch": {"1": 39, "2": 33, "3": 18, "4": 1, "5": 1, "6": 1, "7 to 36": 7}, "modes_that_carry_the_most_heat": [{"branch": 3, "at": "q = (0, 1/5, 0)", "equivalent_wavevectors": 2, "frequency_cm-1": 28, "speed_km_per_s": 4.8, "lifetime_ps": 77, "percent_of_heat": 3.8}, {"branch": 1, "at": "q = (1/9, 1/5, 0)", "equivalent_wavevectors": 4, "frequency_cm-1": 18, "speed_km_per_s": 2.7, "lifetime_ps": 120, "percent_of_heat": 3.2}, {"branch": 3, "at": "q = (0, 0, 1/9)", "equivalent_wavevectors": 2, "frequency_cm-1": 28, "speed_km_per_s": 4.7, "lifetime_ps": 57, "percent_of_heat": 2.7}, {"branch": 1, "at": "q = (1/9, 0, −1/9)", "equivalent_wavevectors": 2, "frequency_cm-1": 18, "speed_km_per_s": 2.6, "lifetime_ps": 180, "percent_of_heat": 2.7}, {"branch": 2, "at": "q = (0, 1/5, 0)", "equivalent_wavevectors": 2, "frequency_cm-1": 17, "speed_km_per_s": 2.9, "lifetime_ps": 150, "percent_of_heat": 2.7}, {"branch": 2, "at": "q = (1/9, 0, 0)", "equivalent_wavevectors": 2, "frequency_cm-1": 13, "speed_km_per_s": 2.3, "lifetime_ps": 240, "percent_of_heat": 2.6}, {"branch": 2, "at": "q = (1/9, 1/5, −1/9)", "equivalent_wavevectors": 4, "frequency_cm-1": 21, "speed_km_per_s": 2.4, "lifetime_ps": 120, "percent_of_heat": 2.6}, {"branch": 1, "at": "q = (0, 1/5, 0)", "equivalent_wavevectors": 2, "frequency_cm-1": 11, "speed_km_per_s": 1.9, "lifetime_ps": 320, "percent_of_heat": 2.5}], "heat_capacity_weighted_anharmonic_linewidth_percent_of_frequency": 3.7, "cubic_forces_at_classical_thermal_displacements_percent_of_harmonic": 22, "four_phonon_percent_of_heat_carrying_phonons_scattering": 13, "tunnelling_percent_of_conductivity": null}, "structure": {"cell": {"a": 6.676, "b": 11.727, "c": 6.681, "beta": 108.48}, "sites": [["Cu", "4a", 0, 0.0867, 0], ["Cu", "4a", 0.0088, 0.2548, 0.5013], ["Si", "4a", 0.0262, 0.4151, 0.0227], ["Se", "4a", 0.3828, 0.4152, 0.1217], ["Se", "4a", 0.3876, 0.0786, 0.143], ["Se", "4a", 0.3875, 0.2418, 0.6251]], "relaxed_in": "r²SCAN", "starting_structure": "a calculated one from the Materials Project"}, "ground_state": {"method": "r²SCAN", "program": "dft", "energy_above_hull_meV_per_atom": 19, "magnetic_order": "none"}, "notes_on_the_results": {"notes": ["The direction of the lowest principal value lies 23° from the normal to b and c.", "The conductivity would be 14% higher without four-phonon scattering, and unchanged in the relaxation-time approximation.", "Our own correction for the longest sound waves, which phono3py's mesh samples poorly, gives 19% of the conductivity.", "Tunnelling isn't calculated again for the mean values without four-phonon scattering, with one isotope of each element and in grains, but is held at 0.15 W/(m K).", "By the fitted force constants, the lowest optical mode at Γ is 53 cm⁻¹, moving the atoms mostly along a, with 57% of its kinetic energy on Cu (29% on Cu2 and 28% on Cu1) and 41% on Se (17% on Se3 and 16% on Se2); and the lowest mode of the waves that double the cell, at q = (0, 0, 1/2), is 42 cm⁻¹, with 51% of its kinetic energy on Se (18% on Se1 and 18% on Se2) and 45% on Cu (23% on Cu2 and 22% on Cu1).", "A separate calculation of its harmonic spectrum, by frozen waves, found no imaginary mode at its own wavevectors."]}, "run_times": {"this_property": ["Drawing of randomly displaced supercells: 2 s on 4 vCPUs (AMD EPYC).", "r²SCAN single point, 134 runs: from 12 s (36 atoms, 12 k-points) to 59 s (60 atoms, 12 k-points) on 16 vCPUs (AMD EPYC), summing to 50 min.", "r²SCAN single point, 12 runs (36 atoms): from 36 s (2×2×2 k-mesh) to 68 s (9 k-points) on 4 vCPUs (AMD EPYC), summing to 8.9 min.", "r²SCAN DFPT permittivity and Born charges with their ground state (12 atoms, 180 k-points, further k-points of its own for the field's response): 4.4 min on 16 vCPUs (AMD EPYC).", "phono3py and FourPhonon, phonon Boltzmann transport with three-phonon scattering and randomly sampled four-phonon processes, after a fit of force constants to given forces (12 atoms, 810 three-phonon q-points): 8.1 min on 16 vCPUs (AMD EPYC).", "Together these used 17 vCPU-hours."]}}